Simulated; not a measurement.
{"formula": "Bi6TiO8(PO4)2", "space_group": "C2", "property": "Seebeck coefficient against doping and temperature", "of": {"carriers": "holes"}, "method": {"name": "Boltzmann equation at a constant relaxation time, on r²SCAN's bands with spin–orbit coupling", "program": "The DFT code and BoltzTraP2 26.3.1", "known_error": "In our only tests with gaps over 1 eV in r²SCAN, on three oxides and TiCoSb, whose gaps reach 2.2 eV, it fell short of all 14 measured coefficients, typically by a third. Our checks add no k-points between the lines that a note describes, so a value can occasionally be off by several times what they show, above all where many bands cross near an edge, as in a supercell."}, "notes": ["Each mass is that of one parabolic band with as many holes and the same conductivity or Seebeck coefficient.", "The values without an axis are for grains of all orientations side by side. In so low a symmetry the axes are the conductivity's principal ones, which are found anew at each doping and temperature.", "While one sign of carrier conducts, the coefficient depends on how the relaxation time changes with energy, and not on its length. The second set of values has scattering in proportion to the density of states, which in doped crystals missed measurements by more, nearly always falling short, and sometimes had the wrong sign.", "Doping only moves the Fermi level in the static crystal's bands, which is crude at 10²¹ per cm³. Phonon drag and polarons are left out, and whether the crystal can be so doped or so heated isn't calculated."], "caution": "Some of these results are doubtful; see the notes after them.", "structure": {"cell": {"a": 15.32, "b": 5.401, "c": 11.311, "beta": 132.47}, "sites": [["Bi", "4c", 0.0108, 0, 0.6779], ["Bi", "4c", 0.161, 0.4523, 0.9857], ["Bi", "4c", 0.1615, 0.4982, 0.6524], ["Ti", "2a", 0, 0.0185, 0], ["P", "4c", 0.1421, 0.5344, 0.2712], ["O", "2b", 0, 0.254, 0.5], ["O", "2b", 0, 0.7428, 0.5], ["O", "4c", 0.0671, 0.5187, 0.3156], ["O", "4c", 0.0878, 0.0715, 0.9439], ["O", "4c", 0.1017, 0.7726, 0.1633], ["O", "4c", 0.1143, 0.3101, 0.1638], ["O", "4c", 0.1681, 0.2652, 0.8178], ["O", "4c", 0.1725, 0.7612, 0.8224], ["O", "4c", 0.2253, 0.0567, 0.5912]], "relaxed_in": "r²SCAN", "starting_structure": "a calculated one from the Materials Project"}, "values": {"net_doping_per_cm3": [1e+18, 1e+19, 1e+20, 1e+21], "seebeck_coefficient_microvolt_per_K": {"300 K": [753, 555, 356, 159], "600 K": [810, 612, 413, 215], "900 K": [839, 640, 442, 243]}, "seebeck_coefficient_with_scattering_by_density_of_states_microvolt_per_K": {"300 K": [736, 538, 341, 154], "600 K": [810, 612, 414, 219], "900 K": [844, 645, 447, 249]}, "seebeck_coefficient_by_axis_microvolt_per_K": {"best conducting": {"300 K": [755, 557, 358, 156], "600 K": [796, 598, 399, 198], "900 K": [858, 660, 461, 263]}, "second": {"300 K": [753, 555, 357, 166], "600 K": [829, 630, 432, 237], "900 K": [819, 621, 422, 222]}, "third": {"300 K": [744, 545, 347, 147], "600 K": [796, 597, 399, 201], "900 K": [834, 635, 437, 240]}}, "conductivity_over_relaxation_time_1e18_per_ohm_m_s": {"300 K": [0.0049, 0.049, 0.48, 4.5], "600 K": [0.0039, 0.039, 0.39, 3.7], "900 K": [0.0034, 0.034, 0.34, 3.3]}, "conductivity_over_relaxation_time_by_axis_1e18_per_ohm_m_s": {"best conducting": {"300 K": [0.0072, 0.072, 0.72, 6.8], "600 K": [0.0056, 0.056, 0.55, 5.2], "900 K": [0.0047, 0.048, 0.47, 4.7]}, "second": {"300 K": [0.0057, 0.057, 0.56, 5.1], "600 K": [0.005, 0.05, 0.5, 4.8], "900 K": [0.0045, 0.045, 0.44, 4.2]}, "third": {"300 K": [0.0017, 0.017, 0.16, 1.5], "600 K": [0.0012, 0.012, 0.12, 1.1], "900 K": [0.00099, 0.0099, 0.099, 0.94]}}, "fermi_level_below_the_valence_band_top_eV": {"300 K": [-0.17, -0.11, -0.05, 0.02], "600 K": [-0.39, -0.27, -0.15, -0.02], "900 K": [-0.62, -0.44, -0.26, -0.07]}, "conductivity_mass_in_electron_masses": {"300 K": [5.8, 5.8, 5.8, 6.3], "600 K": [7.2, 7.2, 7.2, 7.6], "900 K": [8.3, 8.3, 8.3, 8.6]}, "seebeck_mass_in_electron_masses": {"300 K": [7.5, 7.5, 7.4, 6.7], "600 K": [5.8, 5.8, 5.8, 5.5], "900 K": [4.8, 4.8, 4.8, 4.6]}, "highest_power_factor_over_relaxation_time_1e10_W_per_m_K2_s": {"300 K": 12, "600 K": 17, "900 K": 19}, "doping_at_that_power_factor_per_cm3": {"300 K": 7e+20, "600 K": 1e+21, "900 K": 1e+21}, "seebeck_coefficient_at_that_power_factor_microvolt_per_K": {"300 K": 185, "600 K": 215, "900 K": 243}, "gap_of_these_bands_eV": 2.99}, "ground_state": {"method": "r²SCAN", "program": "dft", "energy_above_hull_meV_per_atom": 0, "magnetic_order": "none"}, "notes_on_the_results": {"notes": ["The holes are so heavy that they may hop rather than move in bands, which the calculation assumes.", "The bands have a gap of 2.99 eV, against a gap of 2.99 eV without spin–orbit coupling.", "Within 0.3 eV of their top, the valence bands have maxima at a point near k = (1, 0.42, −0.5) (2 valleys, in one spin–orbit branch), at the zone-boundary point k = (0.5, 0.5, −0.5) (one valley, in one spin–orbit branch, 0.01 eV lower), at a point near k = (0.68, 0.49, −0.17) (4 valleys, in one spin–orbit branch, 0.08 eV lower), at the zone-boundary point k = (0.5, 0.5, 0) (one valley, 0.14 eV lower) and further off at other points. Here k is in the reciprocal axes of the conventional cell. Valleys with a barrier of under 15 meV between them count as one. Where the coupling parts the spins, a valley that is named for a point may lie beside it. Where two bands cross, the interpolation can make the crossing look like a valley.", "The sums count the calculated bands' states within 1.2 eV of the band edges, with BoltzTraP2's limit on the Fermi function's argument (fd._FD_XMAX) set to 60. For the second set, our script finds the mean squared velocity at each energy in bins of 0.005 meV, on up to eight randomly shifted k-meshes.", "BoltzTraP2 interpolated the bands from 2,126 k-points that symmetry leaves distinct, and misses further points near the edges by about 1 meV. The crystal's lattice planes lie up to 8.3 Å apart, so each k-point near a band edge was put on a line of 16 across the zone, at right angles to those planes. As a check, the sums were repeated with lines of half as many, and with a Fourier series that is smoother from one line to the next, each time with other random shifts. That changes the given tables of Seebeck coefficients and conductivities by 1% or less, with a coefficient's size taken as at least 86 μV/K and at most 500.", "The highest power factor is sought among the dopings of 10¹⁷ to 10²¹ per cm³ that give the coefficient the carriers' own sign, and leave the Fermi level within 0.5 eV of the gap. At 600 and 900 K it is still rising at one of those limits.", "The remaining notes are on the crystal's structure and ground state.", "Without spin–orbit coupling, a wide gap in r²SCAN of an oxide of Bi is typically within about 10% of the measured edge of absorption."]}, "run_times": {"this_property": ["r²SCAN+SOC single point with band energies, 4 runs (25 atoms, 24 k-points): from 33 s (bands at 5 k-points) to 3.6 min (bands at 117 k-points) on 16 vCPUs (Intel Xeon), summing to 9.1 min.", "r²SCAN+SOC single point with band energies, 10 runs (25 atoms, 24 k-points): from 3.3 min to 5.8 min (both of those: bands at 189 k-points) on 16 vCPUs (Intel Xeon), summing to 44 min.", "BoltzTraP2, band interpolation and Boltzmann transport, 3 runs (25 atoms, 44 bands): from 72 s (1,070 irreducible k-points) to 95 s (2,126 irreducible k-points) on 4 vCPUs (AMD EPYC), summing to 4.1 min.", "BoltzTraP2, band interpolation and search for valleys (25 atoms, 44 bands, 243 irreducible k-points): 3 s on 4 vCPUs (AMD EPYC).", "Together these used 15 vCPU-hours."]}}